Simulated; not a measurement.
{"formula": "Cd2SnSiAs4", "space_group": "I-4", "property": "point defect", "of": {"defect": "Li on Cd's site", "site": ["Cd", "2c", 0, 0.5, 0.25]}, "method": {"name": "HSE06 supercell at one k-point, with the atoms held where r²SCAN+rVV10 left them after a search in PBEsol, and corrected for its size", "program": "VASP 6.6.1, with our DFT code for the band gap and the permittivities, and pydefect 0.10.1 for the correction", "known_error": "Only two deep acceptors' levels were checked, which were 0.06 and 0.13 eV deeper than measured."}, "notes": ["Charges from +1 to −1 were calculated, in a supercell of 48 atoms whose images lie 11.1 Å apart. There, at one mean-value k-point, away from Γ, VASP relaxed seven defect structures with PBEsol, and then, with r²SCAN+rVV10, the best at each charge that the defect held. A relaxation stops, often at its first step in the second functional, once it is predicted to gain under 4 meV more in the first or 8 meV in the second, and that gain is counted. One that runs out of steps may have up to 50 meV left. The size correction (after Kumagai and Oba) uses a static permittivity of 15.1 to 15.3 by axis. Of two sites it is on the one that is lowest at a charge of −1, by 0.08 eV in PBEsol. Its other charges were started only there, and on another site its levels may differ.", "Only the nearest neighbours are listed, so longer bonds may be left out.", "A shallow level's depth isn't the hybrid's own, since the model takes its mass and permittivity from the study in r²SCAN."], "caution": "Some of these results are doubtful; see the notes after them.", "values": {"host_band_gap_eV": 0.91, "stable_charges": [0, -1], "transition_levels": [{"charges": "0/-1", "above_valence_band_eV": 0.02, "below_conduction_band_eV": 0.9, "kind": "shallow acceptor"}]}, "structure": {"cell": {"a": 6, "c": 11.447}, "sites": [["Cd", "2a", 0, 0, 0], ["Cd", "2c", 0, 0.5, 0.25], ["Sn", "2b", 0, 0, 0.5], ["Si", "2d", 0, 0.5, 0.75], ["As", "8g", 0.2279, 0.2697, 0.6333]], "relaxed_in": "r²SCAN+rVV10", "starting_structure": "a calculated one, made by putting other elements into a structure from the Materials Project or the Crystallography Open Database and relaxing it with the learned potential PET-OMat"}, "ground_state": {"method": "r²SCAN+rVV10", "program": "our DFT code", "energy_above_hull_meV_per_atom": 2, "magnetic_order": "none"}, "notes_on_the_results": {"notes": ["VASP then ran HSE06 on two of the defect's structures and on the perfect cell, with the atoms held. Those are the states that were stable in r²SCAN or might become so, and the hybrid hasn't tested any other charge. The valence-band top is the perfect cell's highest level, moved by r²SCAN's step from its k-point to the true top, and the gap of 0.9 eV is HSE06's by our DFT code. These values leave out spin–orbit coupling, which narrows the ground state's gap by 0.07 eV.", "As the Fermi level rises through the gap, the defect's charge goes from 0 to −1. (0/−1) is shallow: no deeper state of its hole was found, and a hydrogen-like model with a calculated band mass of 0.28 free-electron masses binds it by roughly 0.017 eV. No positive state was found to be stable in the gap.", "Counting from the valence-band top, the study from r²SCAN+rVV10's energies, in the same gap, has (0/−1) shallow, about 0.017 eV from the valence-band top by a hydrogen-like model.", "At a charge of −1, it has 4 As at 2.54 Å, where Cd had 4 As at 2.66 Å.", "In HSE06 some of the charge is in a band at a charge of 0, so that state is left out.", "These further numbers aren't settled. A state at a charge of 0 isn't counted, since some of the charge is in a band. If it is counted, then by HSE06's own states, at 0 and −1, (0/−1) lies 0.01 eV above the valence-band top. The energy of so spread a hole depends on the cell. At its one k-point, the perfect crystal's highest filled level lies 0.26 eV below the valence-band top, and the hole gains up to 0.11 eV by exchange with itself.", "The remaining notes are on the crystal's structure and ground state.", "At its size, the gap in r²SCAN+rVV10 is typically 20 to 40% too narrow, by our tests, and can be under half the real one."]}, "run_times": {"this_property": ["Our DFT code, r²SCAN single point, 2 runs (8 atoms): 10 s (4×4×4 k-mesh) and 17 s (200 k-points) on 4 vCPUs (AMD EPYC).", "Our DFT code, r²SCAN single point with band energies, 3 runs (8 atoms, 5×5×5 k-mesh): from 9 s (bands at 4 k-points) to 34 s (bands at 97 k-points) on 4 vCPUs (AMD EPYC), summing to 54 s.", "Our DFT code, HSE06 single point with band energies (8 atoms, 75 k-points, bands at 3 k-points): 76 s on 16 vCPUs (AMD EPYC).", "Our DFT code, r²SCAN DFPT Γ-point phonons, permittivity and Born charges with their ground state (8 atoms, 200 k-points, further k-points of its own for the field's response): 2.5 min on 16 vCPUs (AMD EPYC).", "pydefect, finite-size charge corrections, 7 runs: 2 to 3 s each on 4 vCPUs, summing to 15 s.", "Its runs, timed or not, include those on the perfect crystal, and the semilocal search for the defect's structures."]}}